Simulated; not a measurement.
{"formula": "Ba5N2", "space_group": "C2/c", "property": "orbital make-up of the electronic states", "method": {"name": "r²SCAN+rVV10, with Löwdin's projections of the states", "program": "our DFT code", "known_error": "In our tests on 61 crystals, our DFT code and VASP agreed within 0.05 eV on a centre and 1 point on a share nine times in ten, but another choice of orbitals often changes a share by 10 to 60% of itself, and typically moves a centre by 0.1 eV, or by 0.3 for an early metal's d and 0.7 for a metal's p."}, "notes": ["Our DFT code projects the states on free atoms' orbitals, made orthogonal by Löwdin's method, and our own script averages over energy, so counts and shares are approximate."], "caution": "The crystal's structure or ground state is in some doubt; see the notes after the results.", "values": {"filled_shells": null, "shares_at_the_fermi_level_percent": null}, "structure": {"cell": {"a": 19.278, "b": 9.31, "c": 7.228, "beta": 94.92}, "sites": [["Ba", "4e", 0, 0.0566, 0.25], ["Ba", "8f", 0.1011, 0.3455, 0.9876], ["Ba", "8f", 0.1761, 0.074, 0.655], ["N", "8f", 0.0992, 0.0883, 0.9406]], "relaxed_in": "r²SCAN+rVV10", "starting_structure": "a calculated one from the Alexandria database"}, "ground_state": {"method": "r²SCAN+rVV10", "program": "our DFT code", "energy_above_hull_meV_per_atom": 73, "magnetic_order": "ferromagnetic", "kind_of_order_is_decided_in_this_method": false}, "notes_on_the_results": {"notes": ["A run for this analysis departs from the ground state's: a moment differs by 0.38 μB. So one of the two isn't converged, or they are in different states. For that reason its figures, which follow, don't count as the crystal's values. Filled states per atom, of the shells that this analysis covers, with their centre, and in brackets their mean energies around the 10% and the 90% mark: Ba 5p, 6.0 electrons at −13.91 eV (−14.80 to −12.63); N 2p, 4.7 electrons at −1.80 eV (−2.22 to −1.29). Energies are from the Fermi level, and states are counted down to −12 eV, or −17 for Ba 5p. A shell may have gaps between its marks, and a little weight in a distant band can pull either one far out.", "A run for this analysis departs from the ground state's: a moment differs by 0.38 μB. So one of the two isn't converged, or they are in different states. For that reason its figures, which follow, don't count as the crystal's values. States at the Fermi level, per eV and per atom of each element: Ba 5d 0.481 and N 2p 0.102. So the states there are 65% Ba 5d, 5% N 2p and 30% in other orbitals. The d shell of Ba is wide enough to take in part of its neighbours' states, so its share can be too high. All the states, of both spins, per eV and atom: 0.532 at the Fermi level. Below it they average 0.568 over 0.3 eV and 0.592 over 1.5 eV, and above it 0.433 and 0.838. Within 1.5 eV of the Fermi level, and averaged over about 0.1 eV, that density is highest (1.70) at −1.40 eV, and stays above half of that from −2.28 to −1.27 eV, which reaches beyond those 1.5 eV. It is lowest (0.23) at −1.10 eV.", "The remaining notes are on the crystal's structure and ground state.", "The magnetic order is undecided, since a rougher run with opposed spins, which are slight within the atomic spheres, ended near or below parallel spins and wasn't followed up. DFT often gives a metal weak moments that the real one lacks, so this one's may not be real."]}, "run_times": {"this_property": ["Our DFT code, r²SCAN+rVV10 single point with density of states, 2 runs (14 atoms, 5×5×5 k-mesh, 576-point k-mesh for the density of states, spin-polarised): 17 to 19 min each on 16 vCPUs (AMD EPYC).", "Our DFT code, r²SCAN+rVV10 single point with density of states, 2 runs (14 atoms, 392 k-points, 576-point k-mesh for the density of states, spin-polarised): 18 to 21 min each on 32 vCPUs (AMD EPYC).", "Our DFT code, r²SCAN+rVV10 single point with density of states, with its SCF unconverged, 2 runs (14 atoms, 392 k-points, 576-point k-mesh for the density of states, spin-polarised): 11 to 13 min each on 16 vCPUs (AMD EPYC).", "Together these used 37 vCPU-hours.", "Of these, the runs added for the analysis of the shells (methods run: r²SCAN+rVV10) used 19 vCPU-hours.", "Of these, the runs added for the analysis of the Fermi level (methods run: r²SCAN+rVV10) used 18 vCPU-hours.", "A calculation may also rest on runs that weren't added for it."]}}